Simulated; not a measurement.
{"formula": "C4H15N5O5S", "space_group": "P-1", "property": "electric field gradients and quadrupole couplings", "method": {"name": "r²SCAN+rVV10", "program": "dft", "known_error": "In our tests on 74 crystals, 83 quadrupole couplings of various elements lay typically 10% from the measured ones, and within 25% four times in five, though small ones can be far off."}, "notes": ["The gradients are for atoms at rest. Vzz is the tensor's principal value of largest size. A coupling is the size of eQVzz/h, for the isotope's tabulated quadrupole moment Q (Stone, IAEA, INDC(NDS)-0833, 2021). A site's number counts its element's sites in the structure's order.", "Our tests had no ²H, and no ¹⁴N in a molecule. Where water or a CH₃, NH₃ or NH₄ group turns, a measured coupling is an average, and can be far smaller.", "The remaining notes are on the crystal's structure and ground state.", "In a crystal of molecules, the gap in r²SCAN+rVV10 was typically 35 to 45% narrower than by G₀W₀ in our tests."], "caution": "Some of these results are doubtful; see the notes after them.", "structure": {"cell": {"a": 7.001, "b": 8.855, "c": 9.027, "alpha": 102.04, "beta": 93.88, "gamma": 112.05}, "sites": [["C", "2i", 0.0335, 0.2627, 0.2845], ["C", "2i", 0.1001, 0.5445, 0.7906], ["C", "2i", 0.1543, 0.042, 0.3086], ["C", "2i", 0.2129, 0.8337, 0.9538], ["H", "2i", 0.0557, 0.1577, 0.632], ["H", "2i", 0.0252, 0.5341, 0.1584], ["H", "2i", 0.0797, 0.4846, 0.669], ["H", "2i", 0.1533, 0.9819, 0.7251], ["H", "2i", 0.1908, 0.9501, 0.9629], ["H", "2i", 0.2268, 0.5107, 0.3871], ["H", "2i", 0.2002, 0.8485, 0.3737], ["H", "2i", 0.1562, 0.7798, 0.0486], ["H", "2i", 0.2506, 0.5585, 0.8463], ["H", "2i", 0.257, 0.3573, 0.4723], ["H", "2i", 0.3785, 0.8588, 0.9609], ["H", "2i", 0.3698, 0.2064, 0.2175], ["H", "2i", 0.4185, 0.3078, 0.9859], ["H", "2i", 0.3562, 0.4206, 0.1077], ["H", "2i", 0.4538, 0.0747, 0.3055], ["O", "2i", 0.3202, 0.2882, 0.634], ["O", "2i", 0.3356, 0.3025, 0.0693], ["O", "2i", 0.3501, 0.733, 0.4051], ["O", "2i", 0.4038, 0.0724, 0.7142], ["O", "2i", 0.409, 0.6355, 0.1486], ["N", "2i", 0.002, 0.0981, 0.2779], ["N", "2i", 0.0983, 0.7116, 0.8097], ["N", "2i", 0.0974, 0.9036, 0.3574], ["N", "2i", 0.1802, 0.3865, 0.3891], ["N", "2i", 0.3456, 0.1223, 0.2848], ["S", "2i", 0.4908, 0.2482, 0.6978]], "relaxed_in": "r²SCAN+rVV10", "starting_structure": "a measured one from the Crystallography Open Database"}, "values": {"sites": {"C1": {"Vzz_1e21_V_per_m2": 1.84, "asymmetry": 0.63}, "C2": {"Vzz_1e21_V_per_m2": 3.66, "asymmetry": 0.12}, "C3": {"Vzz_1e21_V_per_m2": 2.49, "asymmetry": 0.61}, "C4": {"Vzz_1e21_V_per_m2": 3.72, "asymmetry": 0.13}, "H1": {"Vzz_1e21_V_per_m2": 2.85, "asymmetry": 0.23, "isotope": "2H", "quadrupole_coupling_size_MHz": 0.197, "highest_NQR_line_MHz": 0.159}, "H2": {"Vzz_1e21_V_per_m2": 2.66, "asymmetry": 0.07, "isotope": "2H", "quadrupole_coupling_size_MHz": 0.184, "highest_NQR_line_MHz": 0.141}, "H3": {"Vzz_1e21_V_per_m2": 2.76, "asymmetry": 0.08, "isotope": "2H", "quadrupole_coupling_size_MHz": 0.191, "highest_NQR_line_MHz": 0.147}, "H4": {"Vzz_1e21_V_per_m2": 2.24, "asymmetry": 0.32, "isotope": "2H", "quadrupole_coupling_size_MHz": 0.155, "highest_NQR_line_MHz": 0.128}, "H5": {"Vzz_1e21_V_per_m2": 2.77, "asymmetry": 0.09, "isotope": "2H", "quadrupole_coupling_size_MHz": 0.191, "highest_NQR_line_MHz": 0.148}, "H6": {"Vzz_1e21_V_per_m2": 2.78, "asymmetry": 0.17, "isotope": "2H", "quadrupole_coupling_size_MHz": 0.192, "highest_NQR_line_MHz": 0.152}, "H7": {"Vzz_1e21_V_per_m2": 2.78, "asymmetry": 0.21, "isotope": "2H", "quadrupole_coupling_size_MHz": 0.192, "highest_NQR_line_MHz": 0.154}, "H8": {"Vzz_1e21_V_per_m2": 2.73, "asymmetry": 0.1, "isotope": "2H", "quadrupole_coupling_size_MHz": 0.188, "highest_NQR_line_MHz": 0.146}, "H9": {"Vzz_1e21_V_per_m2": 2.74, "asymmetry": 0.09, "isotope": "2H", "quadrupole_coupling_size_MHz": 0.189, "highest_NQR_line_MHz": 0.146}, "H10": {"Vzz_1e21_V_per_m2": 2.86, "asymmetry": 0.19, "isotope": "2H", "quadrupole_coupling_size_MHz": 0.198, "highest_NQR_line_MHz": 0.158}, "H11": {"Vzz_1e21_V_per_m2": 2.76, "asymmetry": 0.08, "isotope": "2H", "quadrupole_coupling_size_MHz": 0.191, "highest_NQR_line_MHz": 0.147}, "H12": {"Vzz_1e21_V_per_m2": 2.72, "asymmetry": 0.23, "isotope": "2H", "quadrupole_coupling_size_MHz": 0.188, "highest_NQR_line_MHz": 0.152}, "H13": {"Vzz_1e21_V_per_m2": 3.48, "asymmetry": 0.12, "isotope": "2H", "quadrupole_coupling_size_MHz": 0.24, "highest_NQR_line_MHz": 0.187}, "H14": {"Vzz_1e21_V_per_m2": 3.39, "asymmetry": 0.14, "isotope": "2H", "quadrupole_coupling_size_MHz": 0.235, "highest_NQR_line_MHz": 0.184}, "H15": {"Vzz_1e21_V_per_m2": 3.11, "asymmetry": 0.21, "isotope": "2H", "quadrupole_coupling_size_MHz": 0.215, "highest_NQR_line_MHz": 0.173}, "O1": {"Vzz_1e21_V_per_m2": 13.5, "asymmetry": 0.14, "isotope": "17O", "quadrupole_coupling_size_MHz": 8.33, "highest_NQR_line_MHz": 2.49}, "O2": {"Vzz_1e21_V_per_m2": -12.8, "asymmetry": 0.81, "isotope": "17O", "quadrupole_coupling_size_MHz": 7.91, "highest_NQR_line_MHz": 2.16}, "O3": {"Vzz_1e21_V_per_m2": 13.2, "asymmetry": 0.2, "isotope": "17O", "quadrupole_coupling_size_MHz": 8.2, "highest_NQR_line_MHz": 2.44}, "O4": {"Vzz_1e21_V_per_m2": 13.5, "asymmetry": 0.22, "isotope": "17O", "quadrupole_coupling_size_MHz": 8.33, "highest_NQR_line_MHz": 2.47}, "O5": {"Vzz_1e21_V_per_m2": 13.2, "asymmetry": 0.11, "isotope": "17O", "quadrupole_coupling_size_MHz": 8.17, "highest_NQR_line_MHz": 2.44}, "N1": {"Vzz_1e21_V_per_m2": -8.99, "asymmetry": 0.55, "Vzz_axis": "at 86° to the line to its nearest atom, an H", "isotope": "14N", "quadrupole_coupling_size_MHz": 4.45, "highest_NQR_line_MHz": 3.95}, "N2": {"Vzz_1e21_V_per_m2": -8.36, "asymmetry": 0.12, "Vzz_axis": "at 85° to its shortest bond (to C)", "isotope": "14N", "quadrupole_coupling_size_MHz": 4.13, "highest_NQR_line_MHz": 3.22}, "N3": {"Vzz_1e21_V_per_m2": -6.35, "asymmetry": 0.6, "Vzz_axis": "at 87° to the line to its nearest atom, an H", "isotope": "14N", "quadrupole_coupling_size_MHz": 3.14, "highest_NQR_line_MHz": 2.82}, "N4": {"Vzz_1e21_V_per_m2": -5.88, "asymmetry": 0.66, "Vzz_axis": "at 87° to the line to its nearest atom, an H", "isotope": "14N", "quadrupole_coupling_size_MHz": 2.91, "highest_NQR_line_MHz": 2.66}, "N5": {"Vzz_1e21_V_per_m2": -6.84, "asymmetry": 0.55, "Vzz_axis": "at 84° to the line to its nearest atom, an H", "isotope": "14N", "quadrupole_coupling_size_MHz": 3.38, "highest_NQR_line_MHz": 3.0}, "S": {"Vzz_1e21_V_per_m2": 0.47, "asymmetry": 0.27, "isotope": "33S", "quadrupole_coupling_size_MHz": 0.784, "highest_NQR_line_MHz": 0.397}}}, "ground_state": {"method": "r²SCAN+rVV10", "program": "dft", "energy_above_hull_meV_per_atom": 95, "magnetic_order": "none"}, "notes_on_the_results": {"notes": ["By Löwdin's projections, N1's p orbital along the axis of Vzz holds 1.65 electrons, and the two across it 1.24 each on average; N2's p orbital along the axis of Vzz holds 1.55 electrons, and the two across it 1.18 each on average; N5's p orbital along the axis of Vzz holds 1.63 electrons, and the two across it 1.30 each on average. These counts move charge from anions to cations, so they compare only between sites with like neighbours, and to about 0.03 electron. In our tests such counts followed large changes of a gradient, but not always those of about 10%.", "Where the asymmetry is near 1, Vzz's sign and axis say little.", "The remaining notes are on the crystal's structure and ground state.", "Its volume ends 7% smaller than in the measured structure from which it began. The calculation leaves out thermal and zero-point expansion."]}, "run_times": {"this_property": ["r²SCAN+rVV10 single point with electric field gradients (60 atoms, 80 k-points): 26 s on 16 vCPUs (AMD EPYC).", "r²SCAN+rVV10 single point (60 atoms, 80 k-points): 31 s on 16 vCPUs (AMD EPYC).", "Together these used 15 vCPU-minutes."]}}